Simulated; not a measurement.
{"formula": "ScNbCr4", "space_group": "F-43m", "property": "Bader charges", "method": {"name": "r²SCAN, with Bader's analysis of the density", "program": "our DFT code", "known_error": "In our tests on over 100 crystals, our DFT code's and VASP's mean charges of an element differed by 0.01 e in the median, and by about 0.3 e at most, in perchlorates, where our DFT code's match a calculation with all the electrons."}, "notes": ["A Bader charge is not an oxidation state: in a salt it's usually smaller, and in an alloy it also counts how the atoms share the space.", "Our own script averages the atoms' charges, and gives any maximum of the density on a bond between two like atoms of a non-metal or metalloid to those atoms.", "Electrons between the atoms, as in an electride, count as an atom's unless the density has a maximum there.", "The remaining notes are on the crystal's structure and ground state.", "r²SCAN puts the magnetic metals Cr, Fe and Co too low in energy beside many of their compounds, so one that has been made can seem unstable, most of all where that element is among its competing phases.", "r²SCAN can give a metal moments that are too large, or that the real one lacks, and can choose the wrong order."], "caution": "The crystal's structure or ground state is in some doubt; see the notes after the results.", "values": {"mean_charges_e": {"Sc": 1.47, "Nb": 0.4, "Cr": -0.47}, "mean_basin_volumes_Å3": {"Sc": 10.5, "Nb": 17.9, "Cr": 15.3}}, "structure": {"cell": {"a": 7.103}, "sites": [["Sc", "4a", 0, 0, 0], ["Nb", "4c", 0.25, 0.25, 0.25], ["Cr", "16e", 0.625, 0.625, 0.625]], "relaxed_in": "r²SCAN", "starting_structure": "a calculated one from the Alexandria database"}, "ground_state": {"method": "r²SCAN", "program": "our DFT code", "energy_above_hull_meV_per_atom": 205, "magnetic_order": "antiferromagnetic", "kind_of_order_is_decided_in_this_method": false}, "notes_on_the_results": {"notes": ["The remaining notes are on the crystal's structure and ground state.", "The magnetic order is undecided, since the lowest states are too close to rank with confidence.", "In its magnetic order, a distortion strains the crystal by up to 2.4% and shifts atoms by up to 0.02 Å, which is averaged out in the structure that is given."]}, "run_times": {"this_property": ["Our DFT code, r²SCAN single point with Bader charges (12 atoms, 500 k-points, spin-polarised): 52 s on 16 vCPUs (AMD EPYC)."]}}